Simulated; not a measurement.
{"film": "Ni", "face": "Ni(111)", "precursor": "Ni(EtCp)2", "co_reactants": ["H2"], "abbreviations": {"EtCpH": "1-ethylcyclopentadiene, C7H10", "EtCp": "ethylcyclopentadienyl, C7H9"}, "about": "A calculated cycle of thermal atomic layer deposition (ALD), in growth on one face of the film itself, so it says nothing of nucleation on another material. Its values are calculated, and use a measurement only where they say so. The precursor and the process may never have been tried, and volatility wasn't calculated. * marks an adsorbed species, (g) a gas and (s) a solid. Formulas show which atoms are joined, and no multiple bonds.", "caveat": "In rev-vdW-DF2's tests of this slab with Cl, CO and an adatom, a finer k-mesh than the energies' moved an energy of adsorption by up to 0.01 eV (0.8%), a wider cell (where the site was the same) by 0.007 eV (0.4%), and more held layers by 0.01 eV (0.6%), where the percentages are of those energies' mean size. r²SCAN+rVV10 makes the clean slab a stronger magnet than rev-vdW-DF2 does (0.81 μB an atom against 0.65), and can stand apart on it: counted from CH₄ and H₂, it puts a C atom 0.48 eV higher, against at most 0.13 on the pure metals without spin.", "series": ["Thermal ALD on Ni(111) with H2, in which the metal's precursor changes", "Thermal ALD on Ni(111) from Ni(EtCp)2, in which the co-reactant changes", "Thermal ALD from Ni(EtCp)2 and H2, in which the film or its face changes"], "conditions": "Ni(EtCp)2 at 10 Pa for 2 s, then H2 at 100 Pa for 10 s, each followed by 5 s in vacuum.", "method": {"slab": "The slab was cut from the crystal at rev-vdW-DF2's lattice (a = 3.497 Å), and is 6.1 Å thick, with its lowest 50% of atoms held. It's a magnet in rev-vdW-DF2, with up to 0.7 μB on an atom, and the learned potentials that proposed its structures take no spin.", "dft": "Plane-wave PAW DFT in our DFT code. Each adsorbed fragment and each step was calculated alone on a slab about 11 to 14 Å wide. Learned potentials proposed poses and paths, and rev-vdW-DF2 gave the structures and the adsorbates' harmonic vibrations. r²SCAN+rVV10, optB88-vdW and RPBE are single points on those. optB88-vdW is close kin to rev-vdW-DF2, so their agreement shows little. RPBE has no dispersion, and can leave a molecule unbound on those structures, which acts as a false barrier to its landing, so its kinetics means little for bulky precursors.", "network": "The steps were listed by rule: the loss of each ligand, the scissions of small fragments, chosen transfers of H and of ligands, and the ways to volatile products. A step outside that list may be faster. A metal complex or silane that any of our cycles doses is taken only in the pose in which it lands, even where a step makes it on the face. Some have a form that is lower by 0.2 to about 2 eV, so such a step can be far too slow. A larger ligand breaks down only by the one or two routes that a rough search with the learned potential PET-MAD found easiest, and takes H in one order. That choice matters: for one Ru precursor, adding other cycles' carbon fragments cut the growth 7 to 600 times, and the precursor's own deposition thousands of times.", "rates": "Harmonic transition-state theory, on the adsorbates' own modes less a saddle's lowest, with those under 50 cm⁻¹ raised to that, and ideal gases with their full entropy. There's no tunnelling, and equivalent paths count once. Diffusion and a molecule's landing in its adsorbed state are assumed to have no barrier. An atom joins or leaves a solid, with no barrier, as a bare adatom. On a flat face a lone one usually lies well above the solid, so the last ligand may leave more easily at a real step or island. A metal atom can also do so with one of the face's O, as at a kink, and in a further run with one halogen. Either can give etching, which may or may not be real. Where DFT's layers of a compound film's own elements, or of Al or Zn, gather into islands, atoms also pass straight between those and the solids, which can speed etching as well as growth, though a step's values are a lone adatom's. Other atoms first have to leave theirs.", "simulation": "Our own mean-field rate equations, with 15 sites a nm² and nothing fitted to measurements, ran from the clean face for up to 100 cycles. Residues can go on building up for thousands, so even a growth that isn't marked as still changing may later fall, or stop. By-products never return, one with a metal, Si or B but no C or H leaves no faster than its vapour pressure in that functional allows (where it isn't also a reactant, and the calculated solids and 100 Pa of O2 can make it up; RPBE's is often many powers of ten above the others', and can give false etching), and the face keeps its structure. In a cycle, residues stay on top and block the face, and a solid that their chemical potentials favour is only noted. The precursor was also run by itself, on the steps that all its cycles on this face share, and once more with its metal's carbides, nitrides, oxides and phosphides free to grow and one atomic layer of the film within reach. Any carbon of its own can also become graphite, with no barrier, in a third such run, and in no other. In those three its own O, and its N except on a nitride, are crowded as its other fragments are. No other solid has a surface of its own, so the model can miss the growth of an oxide that ends a real window. The cycles ended sooner only where they repeated exactly, or were very slow to integrate. Any others are marked as still changing if their deposit varied by over 5% plus 0.005 atoms a nm² in the last 30, unless they swing. A swing's mean can depend on the time steps. Bare foreign adatoms that are under 1e-20 a site name no solid, unless the face also holds islands of them, or bare carbon chains.", "crowding": "A fragment's binding weakens as in DFT's layers of it, or of one with the same two or more atoms other than H, and steeply beyond the densest, which a small cell can make too sharp for a large ligand. Any other, and NH3, is raised by the layer's spreading pressure times its van der Waals footprint, and if it's volatile by at most its binding. Any attraction in DFT's layers is left out, unless single atoms gather into islands. A gas with a calculated vapour pressure counts as volatile above 1e-4 Pa, a sharp switch that can itself start or stop the growth. Only this cycle's own layers lend their curves, so another cycle on this face may crowd the same fragment differently. A molecule that may lie on top of the layer takes almost no room, so one that evaporates slowly can pile up past a layer. A metal complex's saddle is raised as its reactants are, and any other by the mean of its two sides. There are no hydrogen bonds between unlike species, so NH3 and H2O are hindered too much. In 5678 of our rev-vdW-DF2 calculations of a fragment or a saddle in a layer of another, made after this rule was chosen, the mean rise was 0.52 eV, and 0.80 eV by this rule, whose mean error was 0.50 eV (77% of the rises' mean size). 40% of those layers were of O, CO, Cl or F, and 75% on pure metals. A full layer can jam, since a step's products need their whole size in it, which can give a false lack of growth. Growth can be very sensitive to those sizes: making one residue 7% smaller cut one cycle's a hundredfold, and giving fragments that differ only in H their own sizes, in place of one, moved some onsets by over 200 K, in several functionals alike. The model also assumes that H crowds only H, that bare metal atoms crowd only each other, that a co-reactant's own O, N, halogen, Si, B, Al or Zn species crowd only each other (but for O beside a halide or oxide precursor), and that all the rest crowd each other. In DFT's layers those groups do crowd each other. The assumption stands in for a real layer's defects and for reactions on top of it, so the groups' amounts can add up to more than a real face holds. One further run has a single group. Where a layer was calculated in two cells, and its lone fragment binds more strongly in the wider one than in the narrower, that gain is left out, as is any smaller repulsion."}, "checks_against_measurements": ["This model missed our pass mark against published processes (70% of each outcome right, and temperatures within 50 K, better than guessing their median and 75% in order). So did an earlier version, whose cases guided its changes. It ran at its own doses, on flat faces, and is fitted to no case, but wasn't built blind to any. Growth counted, self-limited or not, at any temperature that the paper tried, unless one foreign solid stayed favoured. The figures are rev-vdW-DF2's. Its new cases are too few for a pass. Of 6 processes that grew the metal, it grew it in 3, but all of those are just old cases with one more dose. In 6 that grew an oxide or a nitride, it grew no metal, but nothing else either. For 7 precursors, its temperatures of decomposition were a mean 219 K from the published ones (42% of the absolute temperature; +162 K with its sign), or 120 K (23%; +40 K) if their carbon can become graphite, against 85 K for guessing their median. Many of the published ones are only upper bounds, and one is disputed. On the old cases, which are no test of the changes, it grew the metal in 19 of the 24 that did (RPBE in 4, and rev-vdW-DF2 in 2 if every adsorbate crowds every other), and wrongly in 3 of the 11 that didn't. It was off by 78 K (16%; +58 K) in 18 lowest reported temperatures of growth, against 47 K for guessing, and by 267 K (50%; +255 K) in 8 of decomposition, or 126 K (24%; +37 K) with graphite, against 86 K. Temperatures outside 50 to 650 °C count as those ends, and without graphite 9 of the 15 precursors didn't decompose below 650 °C. Most of the processes that grew the metal burn the ligands of Ru, Rh or Ir, and none confirms the model's growth from a chloride, or of a silicide or an aluminide.", "The model also missed our pass mark on published processes for Co, Cu, Ni, Pt, W and four nitrides, with no silicide or aluminide among them. They were listed beforehand, but the model was then changed after runs on closely related cycles, and a few weren't calculated. In rev-vdW-DF2 it grew the metal in 13 of 15 that did (7 if every adsorbate crowds every other, and 4 in RPBE), though two of those were only a Cu precursor's own decomposition. The count stayed at 13 until more of nitrogen's steps were added, which made it 14, but that came after these results had been seen, so the gain is no test. It grew the metal in just 2 of 12 more that had been set aside as poorer tests. It grew a conducting nitride in 2 of 10 that did, and only from 450 °C. Of 28 that gave an oxide, another nitride or nothing, it wrongly grew the conductor in 11 (4 with that crowding), and nothing in 14. With O₂ or O₃ as the only co-reactant, all 12 processes of Co, Cu, Ni and W really gave oxides, but it gave the metal in 7. It was off by a mean 122 K (23% of the absolute temperature; +89 K with its sign) in 11 lowest reported temperatures of growth, most of all on the nitrides, against 79 K for guessing their median. In 11 temperatures of decomposition, many only bounds and none on Cu or Ni, it was off by 264 K (51%; +264 K), or 135 K (26%; +84 K) with graphite, against 66 K. Those figures count as 650 °C the 2 that didn't grow below that, and the 7 that didn't decompose (1 with graphite).", "Against the tabulated enthalpies of 26 whole reactions of 12 precursors (halides, carbonyls and RuO₄), for each molecule of precursor, the mean absolute error was 1.57 eV (47% of the mean size) in rev-vdW-DF2, 1.59 (47%) in r²SCAN+rVV10, 1.94 (57%) in optB88-vdW and 1.76 (52%) in RPBE. Every one was too far uphill in every method, so the methods' spread doesn't show this error. VASP repeated three of them in all but RPBE, and was a further 0.05 to 0.36 eV uphill (2% to 13% of the error). In rev-vdW-DF2, 93 differences between them of over 0.3 eV (5.1 on average) were 15% off, and 95% had the right sign. So rev-vdW-DF2 missed our pass mark (0.5 eV and 15%). For 3 that burn two precursors' ligands, the mean absolute error was 5.53 eV (8.9% of the mean size) in rev-vdW-DF2, 4.46 (7.1%) in r²SCAN+rVV10, 5.67 (9.1%) in optB88-vdW and 4.88 (7.8%) in RPBE. So rev-vdW-DF2 missed our pass mark (the same).", "Against 15 barriers of small molecules on Ru, Rh, Ir and NiAl, derived from measurements (three are those of functionals that match molecular beams, one of them RPBE), the mean absolute error was 0.41 eV (46% of the mean size) in rev-vdW-DF2, 0.50 (55%) in r²SCAN+rVV10, 0.35 (39%) in optB88-vdW and 0.16 (18%) in RPBE. On average rev-vdW-DF2 put the 7 from the gas 0.56 eV (77%) too low, the 5 splittings on the surface 0.29 eV (31%) too low and the 3 recombinations 0.28 eV (22%) too high. In rev-vdW-DF2, 29 differences between them of over 0.2 eV (0.87 on average) were 58% off, and 86% had the right sign. So rev-vdW-DF2 missed our pass mark (0.2 eV and 25%, with differences under 50% off and 85% right in sign). RPBE met it. Trends between faces are barely tested. No measured case had a halogen, a precursor or a large ligand, or was on Mo or a silicide.", "Against 9 binding energies of H, O and small molecules on Ru, Rh and Ir, derived from measurements, the mean absolute error was 0.33 eV (29% of the mean size) in rev-vdW-DF2, 0.49 (43%) in r²SCAN+rVV10, 0.33 (29%) in optB88-vdW and 0.29 (25%) in RPBE. In rev-vdW-DF2, all of them were too strong. RPBE's error is mostly that of NH₃ and two alkanes, which it binds too weakly or not at all. In rev-vdW-DF2, 7 differences between them of over 0.2 eV (0.61 on average) were 25% off, and 100% had the right sign. So rev-vdW-DF2 missed our pass mark (0.2 eV and 25%, with differences under 50% off and 85% right in sign). Trends between faces are barely tested. No measured case had a halogen, a precursor or a large ligand, or was on Mo or a compound."], "this_network": {"fragments": 47, "steps": {"with a saddle": 59, "with an estimated top": 3}, "layers": 7}, "how_steps_are_given": "Each functional's list is the reaction energy and the barrier (electronic, in eV), and log10 of the rate constant per second at 200, 300 and 400 °C. All are for the bare face, and count from reactants that lie apart, so crowding changes them. A rate is the constant times each reactant's coverage, and a landing's is for one site at its dose's pressure. The bonds and the prefactor are rev-vdW-DF2's, and the prefactor goes with the electronic barrier at 300 °C. The lists of fastest steps rank only scissions, chosen transfers and desorption, and not additions or most other reverse steps, which may be faster.", "cycle": {"simulation": "rev-vdW-DF2's at 400 °C", "outcome": "self-limited growth, with solid C favoured", "its last cycle's balance for each Ni atom, to two figures, without traces but with side reactions, which an endless supply of gas can make huge": "Ni(EtCp)2(g) + 11 H2(g) → Ni(s) + 3.8 C2H4(g) + 6.3 CH4(g)", "route": "One closed route along that cycle's net flows, for one unit of Ni. Others run beside it, so its net reaction needn't be the balance.", "net": {"reaction": "Ni(EtCp)2(g) + 39/5 H2(g) → Ni(s) + 28/5 C2H4(g) + 14/5 CH4(g)", "electronic energy, and free energy at 200, 300 and 400 °C with each gas at 1 bar, in eV": {"rev-vdW-DF2": [-1.94, -1.69, -1.84, -1.95], "r²SCAN+rVV10": [-1.97, -1.73, -1.87, -1.99], "optB88-vdW": [-2.09, -1.84, -1.99, -2.1], "RPBE": [-3.42, -3.18, -3.32, -3.44]}, "agreement": "The functionals agree on the sign at 300 °C, where they differ by up to 1.48 eV, or 66% of its mean size.", "by_other_methods": {"about": "Enthalpy at 298 K, partly from measurement. The gases and the solid's free atoms are in each method, in Gaussians, with rev-vdW-DF2's vibrations. The atoms condense by their elements' measured enthalpies of sublimation (CRC Handbook, 2000), and a compound forms from its elements in rev-vdW-DF2. It has no spin–orbit coupling, whose lowering of a heavy atom would put deposition further downhill. No rate or simulation uses it. Against the tabulated enthalpies of 12 reductions of gaseous halides and oxides by H₂, the mean absolute error was 0.46 eV (20% of the mean size) in ωB97M-V, 0.55 (23%) in ωB97M(2) and 0.35 (15%) in CCSD(T). So ωB97M-V missed our pass mark (0.5 eV and 15%). On the 26 reactions by which the slabs' methods were checked, the mean absolute error was 0.72 eV (21% of the mean size) in ωB97M-V, 0.85 (25%) in ωB97M(2) and 0.32 (9.4%) in CCSD(T). On the 3 that burn ligands, the mean absolute error was 1.68 eV (2.7% of the mean size) in ωB97M-V, 1.68 (2.7%) in ωB97M(2) and 0.32 (2.1%) in CCSD(T) (on the 1 that gave a value). No scored case had Rh or Ir. The double hybrid ωB97M(2) can break down on Ni and Co complexes: it gives 4.0 eV for Ni(CO)4 → Ni + 4 CO, over twice CCSD(T)'s 1.9. No scored case had Co.", "enthalpy_at_25_°C_eV": {"ωB97M-V": -1.64, "ωB97M(2)": -0.57}}}, "doses": [{"dose": "Ni(EtCp)2", "sum": "Ni(EtCp)2(g) → Ni(s) + 14/5 CCHCHCHC* + 24/5 H2(g)", "steps": [{"step": "Ni(EtCp)2(g) → Ni(EtCp)2*", "rev-vdW-DF2": [-2.01, 0.0, 3.7, 3.7, 3.6], "r²SCAN+rVV10": [-1.93, 0.0, 3.7, 3.7, 3.6], "optB88-vdW": [-2.01, 0.0, 3.7, 3.7, 3.6], "RPBE": [0.13, 0.13, -4.0, -3.6, -3.4]}, {"step": "Ni(EtCp)2* → Ni(cyclo[C(CHCH3)CHCHCHCH])(EtCp)* + H*", "rev-vdW-DF2": [-1.76, 0.45, 9.6, 10.2, 10.7], "r²SCAN+rVV10": [-1.85, 0.47, 9.5, 10.1, 10.6], "optB88-vdW": [-1.5, 0.59, 8.2, 9.1, 9.7], "RPBE": [-0.08, 0.79, 6.1, 7.3, 8.2], "bonds_at_the_saddle": "C–H 1.46 Å", "log10_prefactor": 14.2}, {"step": "Ni(cyclo[C(CHCH3)CHCHCHCH])(EtCp)* → Ni(EtCp)* + cyclo[C(CHCH3)CHCHCHCH]*", "rev-vdW-DF2": [-0.31, 8.8, 9.6, 10.2], "r²SCAN+rVV10": [-0.16, 0.47, 7.8, 8.8, 9.5], "optB88-vdW": [-0.51, 0.21, 10.7, 11.1, 11.5], "RPBE": [-1.31, 0.09, 11.9, 12.1, 12.3], "bonds_at_the_saddle": "Ni–C 2.59 Å", "log10_prefactor": 13.0}, {"step": "Ni(EtCp)* → Ni* + (EtCp)*", "note": "Its top is the highest of several saddles.", "rev-vdW-DF2": [0.25, 0.63, 6.3, 7.3, 8.1], "r²SCAN+rVV10": [0.35, 0.67, 5.9, 6.9, 7.7], "optB88-vdW": [0.36, 0.71, 5.4, 6.6, 7.4], "RPBE": [0.85, 1.39, -1.8, 0.6, 2.4], "bonds_at_the_saddle": "Ni–C 2.78 Å", "log10_prefactor": 12.9}, {"step": "(EtCp)* → cyclo[C(CHCH3)CHCHCHCH]* + H*", "rev-vdW-DF2": [-0.3, 0.35, 10.4, 10.8, 11.1], "r²SCAN+rVV10": [-0.27, 0.36, 10.3, 10.7, 11.0], "optB88-vdW": [-0.25, 0.43, 9.5, 10.1, 10.5], "RPBE": [0.04, 0.65, 7.2, 8.2, 8.8], "bonds_at_the_saddle": "C–H 1.45 Å", "log10_prefactor": 13.9}, {"step": "cyclo[C(CHCH3)CHCHCHCH]* → cyclo[C(CHCH2)CHCHCHCH]* + H*", "times": "2", "rev-vdW-DF2": [-0.19, 0.54, 8.6, 9.3, 9.9], "r²SCAN+rVV10": [0.45, 9.5, 10.1, 10.6], "optB88-vdW": [-0.06, 0.68, 7.0, 8.1, 8.8], "RPBE": [0.11, 0.76, 6.2, 7.4, 8.2], "bonds_at_the_saddle": "C–H 1.42 Å", "log10_prefactor": 14.1}, {"step": "cyclo[C(CHCH2)CHCHCHCH]* → cyclo[C(CHCH)CHCHCHCH]* + H*", "times": "2", "rev-vdW-DF2": [-0.01, 0.61, 7.6, 8.6, 9.3], "r²SCAN+rVV10": [-0.03, 0.65, 7.2, 8.2, 8.9], "optB88-vdW": [0.05, 0.68, 6.9, 8.0, 8.7], "RPBE": [0.09, 0.71, 6.6, 7.7, 8.5], "bonds_at_the_saddle": "C–H 1.73 Å", "log10_prefactor": 14.0}, {"step": "cyclo[C(CHCH)CHCHCHCH]* → cyclo[C(CHC)CHCHCHCH]* + H*", "times": "2", "rev-vdW-DF2": [-0.04, 0.58, 8.1, 9.0, 9.6], "r²SCAN+rVV10": [0.05, 0.62, 7.6, 8.6, 9.3], "optB88-vdW": [-0.01, 0.61, 7.7, 8.7, 9.4], "RPBE": [0.02, 0.64, 7.4, 8.4, 9.2], "bonds_at_the_saddle": "C–H 1.77 Å", "log10_prefactor": 14.1}, {"step": "cyclo[C(CHC)CHCHCHCH]* → CHCHCHCHCCHC*", "times": "2", "rev-vdW-DF2": [0.61, 0.86, 4.5, 6.0, 7.1], "r²SCAN+rVV10": [0.55, 0.95, 3.5, 5.2, 6.4], "optB88-vdW": [0.67, 0.94, 3.7, 5.4, 6.5], "RPBE": [0.71, 0.96, 3.5, 5.2, 6.4], "bonds_at_the_saddle": "C–C 2.02 Å", "log10_prefactor": 13.6}, {"step": "CHCHCHCHCCHC* → CCHCHCHCCHC* + H*", "times": "2", "rev-vdW-DF2": [-0.1, 0.5, 8.9, 9.7, 10.3], "r²SCAN+rVV10": [-0.09, 0.49, 8.9, 9.7, 10.3], "optB88-vdW": [-0.1, 0.52, 8.6, 9.5, 10.1], "RPBE": [-0.09, 0.53, 8.5, 9.4, 10.0], "bonds_at_the_saddle": "C–H 1.70 Å", "log10_prefactor": 14.1}, {"step": "CCHCHCHCCHC* → CCHCHCHC* + CHC*", "times": "2", "rev-vdW-DF2": [-0.25, 0.89, 4.8, 6.4, 7.5], "r²SCAN+rVV10": [-0.1, 1.02, 3.4, 5.2, 6.5], "optB88-vdW": [-0.3, 0.86, 5.1, 6.7, 7.7], "RPBE": [-0.55, 0.64, 7.4, 8.5, 9.3], "bonds_at_the_saddle": "C–C 1.98 Å", "log10_prefactor": 14.2}, {"step": "CHC* → CH* + C*", "times": "2/5", "rev-vdW-DF2": [0.44, 1.3, -0.6, 1.7, 3.4], "r²SCAN+rVV10": [0.66, 1.51, -2.8, -0.1, 1.8], "optB88-vdW": [0.42, 1.31, -0.7, 1.6, 3.3], "RPBE": [0.5, 1.35, -1.1, 1.3, 3.1], "bonds_at_the_saddle": "C–C 1.96 Å", "log10_prefactor": 13.2}, {"step": "CH* → C* + H*", "times": "2/5", "rev-vdW-DF2": [0.43, 1.3, 0.7, 3.0, 4.5], "r²SCAN+rVV10": [0.42, 1.27, 1.0, 3.2, 4.7], "optB88-vdW": [0.48, 1.36, 0.1, 2.5, 4.1], "RPBE": [0.58, 1.43, -0.7, 1.8, 3.5], "bonds_at_the_saddle": "C–H 1.73 Å", "log10_prefactor": 14.4}, {"step": "CHC* + C* → CCHC*", "times": "4/5", "rev-vdW-DF2": [-0.23, 1.04, 2.1, 4.0, 5.4], "r²SCAN+rVV10": [-0.21, 0.98, 2.7, 4.5, 5.8], "optB88-vdW": [-0.25, 1.03, 2.1, 4.1, 5.4], "RPBE": [-0.34, 0.99, 2.5, 4.4, 5.7], "bonds_at_the_saddle": "C–C 2.03 Å", "log10_prefactor": 13.1}, {"step": "CCHC* + CHC* → CCHCCHC*", "times": "4/5", "rev-vdW-DF2": [-0.48, 0.99, 2.5, 4.4, 5.7], "r²SCAN+rVV10": [-0.52, 1.02, 2.3, 4.2, 5.5], "optB88-vdW": [-0.52, 0.96, 2.9, 4.7, 6.0], "RPBE": [-0.51, 1.02, 2.2, 4.1, 5.5], "bonds_at_the_saddle": "C–C 2.15 Å", "log10_prefactor": 13.1}, {"step": "CCHCCHC* + H* → CCHCHCHC*", "times": "4/5", "rev-vdW-DF2": [-0.67, 0.56, 7.3, 8.4, 9.1], "r²SCAN+rVV10": [-0.57, 0.55, 7.4, 8.4, 9.2], "optB88-vdW": [-0.84, 0.58, 7.1, 8.2, 8.9], "RPBE": [-1.11, 0.56, 7.3, 8.3, 9.1], "bonds_at_the_saddle": "C–H 1.69 Å", "log10_prefactor": 13.3}, {"step": "2 H* → H2*, with no saddle by assumption", "times": "24/5", "note": "Many starts of H2* fell apart as they relaxed on the learned potential PET-MAD, so the simulation lets it split and rejoin with no saddle, beside any path that has one. DFT didn't test that.", "reaction_energy_eV": {"rev-vdW-DF2": 0.82, "r²SCAN+rVV10": 0.85, "optB88-vdW": 0.79, "RPBE": 0.76}}, {"step": "H2* → H2(g)", "times": "24/5", "rev-vdW-DF2": [0.26, 0.26, 11.8, 12.2, 12.4], "r²SCAN+rVV10": [0.35, 0.35, 10.9, 11.4, 11.7], "optB88-vdW": [0.2, 0.2, 12.5, 12.7, 12.9], "RPBE": [0.0, 0.0, 13.0, 13.1, 13.1], "log10_prefactor": 14.4}, {"step": "Ni* → Ni(s)", "reaction_energy_eV": {"rev-vdW-DF2": -1.17, "r²SCAN+rVV10": -1.26, "optB88-vdW": -1.11, "RPBE": -1.05}}]}, {"dose": "H2", "sum": "14/5 CCHCHCHC* + 63/5 H2(g) → 28/5 C2H4(g) + 14/5 CH4(g)", "steps": [{"step": "CCHCHCHC* → CCHCCHC* + H*", "times": "14/5", "rev-vdW-DF2": [0.67, 1.23, 1.3, 3.4, 4.8], "r²SCAN+rVV10": [0.57, 1.12, 2.5, 4.3, 5.6], "optB88-vdW": [0.84, 1.42, -0.7, 1.6, 3.3], "RPBE": [1.11, 1.68, -3.4, -0.6, 1.4], "bonds_at_the_saddle": "C–H 1.69 Å", "log10_prefactor": 14.2}, {"step": "CCHCCHC* → CCHC* + CHC*", "times": "14/5", "rev-vdW-DF2": [0.48, 1.47, -1.6, 1.1, 3.0], "r²SCAN+rVV10": [0.52, 1.54, -2.3, 0.5, 2.5], "optB88-vdW": [0.52, 1.48, -1.6, 1.1, 2.9], "RPBE": [0.51, 1.53, -2.2, 0.6, 2.6], "bonds_at_the_saddle": "C–C 2.15 Å", "log10_prefactor": 14.0}, {"step": "CCHC* → CHC* + C*", "times": "14/5", "rev-vdW-DF2": [0.23, 1.26, 0.3, 2.6, 4.2], "r²SCAN+rVV10": [0.21, 1.19, 1.1, 3.3, 4.8], "optB88-vdW": [0.25, 1.28, 0.1, 2.5, 4.1], "RPBE": [0.34, 1.33, -0.3, 2.1, 3.8], "bonds_at_the_saddle": "C–C 2.03 Å", "log10_prefactor": 13.8}, {"step": "H2(g) → H2*", "times": "63/5", "rev-vdW-DF2": [-0.26, 0.0, 5.8, 5.7, 5.7], "r²SCAN+rVV10": [-0.35, 0.0, 5.8, 5.7, 5.7], "optB88-vdW": [-0.2, 0.0, 5.8, 5.7, 5.7], "RPBE": [0.0, 0.0, 4.2, 4.4, 4.5]}, {"step": "H2* → 2 H*, with no saddle by assumption", "times": "63/5", "note": "Many starts of H2* fell apart as they relaxed on the learned potential PET-MAD, so the simulation lets it split and rejoin with no saddle, beside any path that has one. DFT didn't test that.", "reaction_energy_eV": {"rev-vdW-DF2": -0.82, "r²SCAN+rVV10": -0.85, "optB88-vdW": -0.79, "RPBE": -0.76}}, {"step": "CHC* + H* → C2H2*", "times": "28/5", "rev-vdW-DF2": [-0.31, 0.82, 5.1, 6.6, 7.7], "r²SCAN+rVV10": [-0.29, 0.84, 4.9, 6.5, 7.6], "optB88-vdW": [-0.34, 0.83, 4.9, 6.5, 7.6], "RPBE": [-0.39, 0.85, 4.8, 6.3, 7.5], "bonds_at_the_saddle": "C–H 1.77 Å", "log10_prefactor": 13.8}, {"step": "C2H2* + H* → CH2CH*", "times": "28/5", "rev-vdW-DF2": [0.68, 0.93, 3.0, 4.7, 6.0], "r²SCAN+rVV10": [0.66, 0.91, 3.1, 4.8, 6.0], "optB88-vdW": [0.59, 0.93, 3.0, 4.7, 6.0], "RPBE": [0.53, 0.88, 3.4, 5.1, 6.3], "bonds_at_the_saddle": "C–H 1.27 Å", "log10_prefactor": 12.9}, {"step": "CH2CH* + H* → C2H4*", "times": "28/5", "rev-vdW-DF2": [-0.02, 0.58, 7.2, 8.3, 9.1], "r²SCAN+rVV10": [-0.04, 0.58, 7.2, 8.4, 9.1], "optB88-vdW": [-0.08, 0.58, 7.1, 8.3, 9.1], "RPBE": [-0.13, 0.57, 7.3, 8.4, 9.2], "bonds_at_the_saddle": "C–H 1.75 Å", "log10_prefactor": 13.4}, {"step": "C2H4* → C2H4(g)", "times": "28/5", "rev-vdW-DF2": [1.1, 1.1, 5.0, 7.0, 8.3], "r²SCAN+rVV10": [1.29, 1.29, 3.0, 5.3, 6.9], "optB88-vdW": [1.01, 1.01, 5.9, 7.8, 9.0], "RPBE": [0.24, 0.24, 13.0, 13.1, 13.1], "log10_prefactor": 16.7}, {"step": "C* + H* → CH*", "times": "14/5", "rev-vdW-DF2": [-0.43, 0.87, 4.6, 6.2, 7.3], "r²SCAN+rVV10": [-0.42, 0.85, 4.8, 6.3, 7.5], "optB88-vdW": [-0.48, 0.88, 4.5, 6.1, 7.3], "RPBE": [-0.58, 0.85, 4.7, 6.3, 7.4], "bonds_at_the_saddle": "C–H 1.73 Å", "log10_prefactor": 13.8}, {"step": "CH* + H* → CH2*", "times": "14/5", "rev-vdW-DF2": [0.66, 6.4, 7.7, 8.6], "r²SCAN+rVV10": [0.29, 0.65, 6.6, 7.9, 8.7], "optB88-vdW": [0.36, 0.67, 6.3, 7.6, 8.5], "RPBE": [0.33, 0.65, 6.6, 7.9, 8.7], "bonds_at_the_saddle": "C–H 1.67 Å", "log10_prefactor": 13.6}, {"step": "CH2* + H* → CH3*", "times": "14/5", "rev-vdW-DF2": [-0.02, 0.63, 6.8, 8.0, 8.9], "r²SCAN+rVV10": [-0.12, 0.62, 6.9, 8.1, 8.9], "optB88-vdW": [-0.07, 0.63, 6.8, 8.0, 8.9], "RPBE": [-0.12, 0.61, 7.0, 8.2, 9.0], "bonds_at_the_saddle": "C–H 1.74 Å", "log10_prefactor": 13.5}, {"step": "CH3* + H* → CH4*", "times": "14/5", "rev-vdW-DF2": [0.14, 0.92, 4.3, 6.1, 7.4], "r²SCAN+rVV10": [0.25, 1.09, 2.4, 4.6, 6.1], "optB88-vdW": [-0.02, 0.85, 5.0, 6.7, 7.9], "RPBE": [-0.42, 0.72, 6.4, 7.8, 8.9], "bonds_at_the_saddle": "C–H 1.56 Å", "log10_prefactor": 14.1}, {"step": "CH4* → CH4(g)", "times": "14/5", "rev-vdW-DF2": [0.13, 0.13, 11.5, 11.5, 11.5], "r²SCAN+rVV10": [0.16, 0.16, 11.1, 11.2, 11.3], "optB88-vdW": [0.17, 0.17, 11.0, 11.1, 11.2], "RPBE": [-0.08, 0.0, 13.0, 13.1, 13.0], "log10_prefactor": 12.7}]}]}, "competing_reactions": {"fastest_steps_of_each_reactant_and_ligand": {"Ni(EtCp)2*": [{"step": "Ni(EtCp)2* → Ni(cyclo[C(CHCH3)CHCHCHCH])(EtCp)* + H*", "values": "as above"}, {"step": "Ni(EtCp)2* + H* → Ni(EtCp)* + EtCpH*", "note": "Its top isn't a converged saddle, but is held where a learned potential's was.", "rev-vdW-DF2": [-1.13, 9.0, 9.7, 10.2], "r²SCAN+rVV10": [-1.09, 0.27, 10.2, 10.7, 11.0], "optB88-vdW": [-1.18, 0.39, 8.9, 9.6, 10.1], "RPBE": [-0.79, 0.63, 6.4, 7.5, 8.3], "log10_prefactor": 13.1}, {"step": "Ni(EtCp)2* → Ni(EtCp)* + (EtCp)*", "note": "Its top isn't a converged saddle, but is held where a learned potential's was.", "rev-vdW-DF2": [-1.78, 0.51, 7.3, 8.1, 8.7], "r²SCAN+rVV10": [-1.74, 0.47, 7.8, 8.5, 9.0], "optB88-vdW": [-1.75, 0.6, 6.3, 7.3, 8.0], "RPBE": [-1.42, 1.02, 1.9, 3.7, 4.9], "log10_prefactor": 12.6}, {"step": "Ni(EtCp)2* → Ni(EtCp)2(g)", "rev-vdW-DF2": [2.01, 2.01, -2.1, 1.6, 4.1], "r²SCAN+rVV10": [1.93, 1.93, -1.3, 2.2, 4.7], "optB88-vdW": [2.01, 2.01, -2.2, 1.5, 4.1], "RPBE": [-0.13, 0.0, 13.0, 13.1, 13.1], "log10_prefactor": 19.2}], "H2*": [{"step": "H2* → 2 H*", "rev-vdW-DF2": [-0.82, 0.07, 13.0, 13.1, 13.1], "r²SCAN+rVV10": [-0.85, 0.07, 13.0, 13.1, 13.1], "optB88-vdW": [-0.79, 0.1, 12.8, 12.9, 12.9], "RPBE": [-0.76, 0.09, 12.9, 13.0, 13.0], "bonds_at_the_saddle": "H–H 1.13 Å", "log10_prefactor": 13.7}, {"step": "H2* → H2(g)", "values": "as above"}], "(EtCp)*": [{"step": "(EtCp)* → cyclo[C(CHCH3)CHCHCHCH]* + H*", "values": "as above"}]}, "the_precursor_alone": {"about": "One dose and purge of the precursor on the clean face at 400 °C, in rev-vdW-DF2's simulation.", "gases_given_off_less_taken_up_per_nm2": {"H2(g)": 8.6, "Ni(EtCp)2(g)": -1.8}, "left_on_each_nm2": {"CCHCHCHC*": 4.9, "CCHCCHC*": 0.082}, "one_of_its_routes": "Ni(EtCp)2(g) → Ni(s) + 14/5 CCHCHCHC* + 24/5 H2(g)", "steps": [{"step": "Ni(EtCp)2(g) → Ni(EtCp)2*", "values": "as above"}, {"step": "Ni(EtCp)2* → Ni(cyclo[C(CHCH3)CHCHCHCH])(EtCp)* + H*", "values": "as above"}, {"step": "Ni(cyclo[C(CHCH3)CHCHCHCH])(EtCp)* → Ni(EtCp)* + cyclo[C(CHCH3)CHCHCHCH]*", "values": "as above"}, {"step": "Ni(EtCp)* → Ni* + (EtCp)*", "values": "as above"}, {"step": "(EtCp)* → cyclo[C(CHCH3)CHCHCHCH]* + H*", "values": "as above"}, {"step": "cyclo[C(CHCH3)CHCHCHCH]* → cyclo[C(CHCH2)CHCHCHCH]* + H*", "times": "2", "values": "as above"}, {"step": "cyclo[C(CHCH2)CHCHCHCH]* → cyclo[C(CHCH)CHCHCHCH]* + H*", "times": "2", "values": "as above"}, {"step": "cyclo[C(CHCH)CHCHCHCH]* → cyclo[C(CHC)CHCHCHCH]* + H*", "times": "2", "values": "as above"}, {"step": "cyclo[C(CHC)CHCHCHCH]* → CHCHCHCHCCHC*", "times": "2", "values": "as above"}, {"step": "CHCHCHCHCCHC* → CCHCHCHCCHC* + H*", "times": "2", "values": "as above"}, {"step": "CCHCHCHCCHC* → CCHCHCHC* + CHC*", "times": "2", "values": "as above"}, {"step": "CHC* → CH* + C*", "times": "2/5", "values": "as above"}, {"step": "CH* → C* + H*", "times": "2/5", "values": "as above"}, {"step": "CHC* + C* → CCHC*", "times": "4/5", "values": "as above"}, {"step": "CCHC* + CHC* → CCHCCHC*", "times": "4/5", "values": "as above"}, {"step": "CCHCCHC* + H* → CCHCHCHC*", "times": "4/5", "values": "as above"}, {"step": "2 H* → H2*, with no saddle by assumption", "times": "24/5", "values": "as above"}, {"step": "H2* → H2(g)", "times": "24/5", "values": "as above"}, {"step": "Ni* → Ni(s)", "values": "as above"}]}, "by_thermodynamics": {"about": "Each reactant's most favourable overall reaction by itself or with the film, whatever its rate, among the calculated solids and this network's gases, by rev-vdW-DF2's free energy at 300 °C.", "Ni(EtCp)2": {"reaction": "Ni(EtCp)2(g) → Ni(s) + 19/2 C(s) + 9/2 CH4(g)", "electronic energy, and free energy at 200, 300 and 400 °C with each gas at 1 bar, in eV": {"rev-vdW-DF2": [-5.77, -7.82, -8.19, -8.54], "r²SCAN+rVV10": [-5.61, -7.66, -8.03, -8.39], "optB88-vdW": [-5.9, -7.95, -8.33, -8.68], "RPBE": [-4.84, -6.89, -7.26, -7.62]}, "agreement": "The functionals agree on the sign at 300 °C, where they differ by up to 1.07 eV, or 13% of its mean size."}, "H2": "none"}, "decomposition_in_the_gas": {"method": "Single points in Gaussian bases in our DFT code, on PBE0-D3(BJ) structures, for the single steps that a search with the learned potential OrbMol-v2 found likeliest. Saddles have transition-state theory's rates, and bonds that break without one a ceiling, from rejoining at every collision. The rates are for 10 Pa of the vapour in 100 Pa of N2, and are forward ones alone, so less is lost where the products rejoin. Surfaces, chains and routes of several steps aren't counted, and can be far faster. Against 5 measured rates of silanes' and aluminium alkyls' eliminations at high pressure, the rates were off by a mean factor of 18.1 in ωB97M-V, 19.8 in PBE0-D3(BJ) and 86.0 in r²SCAN-D4. As free-energy barriers, in ωB97M-V, 8 differences between them of over 0.2 eV (0.68 on average) were 29% off, and 100% had the right sign. So ωB97M-V missed our pass mark (tenfold, with differences under 50% off and 85% right in sign). No transition metal's rate was checked, nor the slowing at low pressure. These rates aren't in the simulation.", "Ni(EtCp)2": {"fastest_at_400_°C": "Ni(EtCp)2 → NiH(EtCp) + cyclo[C(CHCH3)CHCHCHCH]", "log10 of a ceiling on the calculated channels' forward rate per second at 200, 300 and 400 °C": {"ωB97M-V": [-12.8, -8.1, -4.6], "PBE0-D3(BJ)": [-11.4, -7.0, -3.7], "r²SCAN-D4": [-8.5, -4.0, -0.8], "ωB97M(2)": [-11.2, -6.0, -2.4]}}, "H2": {"fastest_at_400_°C": "H2 → 2 H", "log10 of a ceiling on the calculated channels' forward rate per second at 200, 300 and 400 °C": {"ωB97M-V": [-39.8, -31.6, -25.8], "PBE0-D3(BJ)": [-38.0, -30.1, -24.5], "r²SCAN-D4": [-39.4, -31.3, -25.6], "ωB97M(2)": [-39.8, -31.6, -25.8], "CCSD(T)": [-40.2, -31.9, -26.1]}}}}, "simulated_growth": {"about": "Simulated every 25 °C. Growth is the metal's atoms a nm² in the last cycle, and counts from 0.15. It's unlimited, as in chemical vapour deposition, if it's over 30 or if a dose of the precursor by itself still deposits over a quarter as much after 200 to 1,900 s of it, on the shared steps, which lack any traps or routes that this cycle's add. That deposit may then still be changing, by tenfold or more. What one reactant deposits otherwise is named at about that share, and etching is a net loss of the metal. Such rates assume an endless supply of gas. Self-limited growth needn't be saturated, since the cycle may clear the residues that stop a reactant by itself. A window is where growth is self-limited, the metal's share of the deposit is within 9 at.% of the film's, the precursor doesn't go on depositing with its residues, and no foreign solid is named. One is named only if it's favoured at the end of every dose (in unlimited growth, of the precursor's), among the elements and the incomplete set of compounds, nearly all binary, that were calculated. The face also has to hold over one atom a nm² of each of its foreign elements, even if only in whole ligands, so a solid may be favoured within a window too. Of several, the one that gains most for each of its atoms is named, though another may be more stable. All four functionals put every checked deposition from a halide, a carbonyl or RuO4 too far uphill, by about half of its enthalpy's mean size, so a lack of growth, or etching, may be false even where they agree.", "doubt": "The precursor's carbon has no sink in the model's main runs, so any that stays shuts the face, and limits the growth by assumption. A lack of deposition by the precursor alone, or a window's upper end, is therefore no sign that it's stable. In the other limit, if its carbon can also become graphite with no barrier, which may be too easy, the precursor alone first goes on depositing at 350 °C in rev-vdW-DF2. Only bare C atoms and chains become graphite, so any other fragments can jam the face, and delay that by over 100 K. At 350 °C in r²SCAN+rVV10 the cycles don't settle, but swing, and their mean is given. Such swings need the model's uniform layer, and may not be real.", "rev-vdW-DF2": {"outcomes": {"50 °C": "no growth of Ni", "75 to 125 °C": "no growth of Ni, with solid C favoured", "150 to 250 °C": "no growth of Ni", "275 to 300 °C": "no growth of Ni, with solid C favoured", "325 °C": "no growth of Ni", "350 to 375 °C": "no growth of Ni, with solid C favoured", "400 °C": "self-limited growth, with solid C favoured", "425 to 650 °C": "self-limited growth"}, "°C": [100, 150, 200, 250, 300, 350, 400], "Ni in a cycle": [0, 0, 0, 0, 0, 0.0062, 0.95], "Ni from the precursor alone, with no sink for its carbon": [0, 0, 0, 0, 0, 0, 0], "Ni from the precursor alone, if its residues can form solids, and its carbon graphite, with no barrier": [0, 0, 0, 0, 0, 2.5, 3.4], "still_changing_in_the_last_cycle": "100 °C", "where_the_layer_swings_from_cycle_to_cycle_so_that_the_last_ones'_mean_is_given": "350 °C", "C left in broken ligands by its first dose": [21, 21, 20, 25, 25, 25, 25], "at_375_°C_where_the_cycles_give_no_growth": {"left_on_each_nm2": {"CCHCHCHC*": 3.8, "CCHCCHC*": 0.79, "C2*": 0.1}, "most_limiting_step": "CCHC* + CHC* → CCHCCHC*, in the dose and purge of Ni(EtCp)2. Its barrier on the bare face is 0.99 eV. Made ten times faster both ways, it raises the growth a few cycles later from 0.14 to 1.5, the most of 24 tried that pile up no residue. Over the last 20 of 200 more cycles the mean growth is 1.5 with that haste, and 0.14 without."}}, "r²SCAN+rVV10": {"outcomes": {"50 to 325 °C": "no growth of Ni", "350 to 375 °C": "no growth of Ni, with solid C favoured", "400 °C": "self-limited growth, with solid C favoured", "425 to 650 °C": "self-limited growth"}, "°C": [100, 150, 200, 250, 300, 350, 400], "Ni in a cycle": [0, 0, 0, 0, 0, 0.024, 0.79], "Ni from the precursor alone, with no sink for its carbon": [0, 0, 0, 0, 0, 0, 0], "Ni from the precursor alone, if its residues can form solids, and its carbon graphite, with no barrier": [0, 0, 0, 0, 0, 2.5, 4.6], "where_the_layer_swings_from_cycle_to_cycle_so_that_the_last_ones'_mean_is_given": "350 °C", "C left in broken ligands by its first dose": [21, 21, 21, 25, 25, 25, 24], "at_375_°C_where_the_cycles_give_no_growth": {"left_on_each_nm2": {"CCHCHCHC*": 3.8, "CCHCCHC*": 0.62, "C2*": 0.3}, "most_limiting_step": "CCHC* + CHC* → CCHCCHC*, in the dose and purge of Ni(EtCp)2. Its barrier on the bare face is 1.02 eV. Made ten times faster both ways, it raises the growth a few cycles later from 0.14 to 1.4, the most of 22 tried that pile up no residue. Over the last 20 of 200 more cycles the mean growth is 1.4 with that haste, and 0.14 without."}}, "optB88-vdW": {"outcomes": {"50 °C": "no growth of Ni", "75 to 225 °C": "no growth of Ni, with solid C favoured", "250 °C": "no growth of Ni", "275 to 300 °C": "no growth of Ni, with solid C favoured", "325 °C": "no growth of Ni", "350 to 400 °C": "no growth of Ni, with solid C favoured", "425 °C": "self-limited growth, with solid C favoured", "450 to 650 °C": "self-limited growth"}, "°C": [100, 150, 200, 250, 300, 350, 400], "Ni in a cycle": [0, 0, 0, 0, 0, 0, 0.085], "Ni from the precursor alone, with no sink for its carbon": [0, 0, 0, 0, 0, 0, 0], "Ni from the precursor alone, if its residues can form solids, and its carbon graphite, with no barrier": [0, 0, 0, 0, 0, 2.5, 2.8], "where_the_layer_swings_from_cycle_to_cycle_so_that_the_last_ones'_mean_is_given": "375 °C", "C left in broken ligands by its first dose": [21, 20, 19, 25, 25, 25, 25], "at_400_°C_where_the_cycles_give_no_growth": {"left_on_each_nm2": {"CCHCHCHC*": 4.4, "CCHCCHC*": 0.3, "C2*": 0.17}, "most_limiting_step": "CCHC* + CHC* → CCHCCHC*, in the dose and purge of Ni(EtCp)2. Its barrier on the bare face is 0.96 eV. Made ten times faster both ways, it raises the growth a few cycles later from 0.085 to 0.87, the most of 25 tried that pile up no residue. Over the last 20 of 200 more cycles the mean growth is 0.87 with that haste, and 0.085 without."}}, "RPBE": {"outcomes": {"50 to 650 °C": "no growth of Ni"}, "°C": [100, 150, 200, 250, 300, 350, 400], "Ni in a cycle": [0, 0, 0, 0, 0, 0, 0], "Ni from the precursor alone, with no sink for its carbon": [0, 0, 0, 0, 0, 0, 0], "Ni from the precursor alone, if its residues can form solids, and its carbon graphite, with no barrier": [0, 0, 0, 0, 0, 0, 0], "C left in broken ligands by its first dose": [0, 0, 0, 0, 0, 0, 0], "at_400_°C_where_the_cycles_give_no_growth": {"left_on_each_nm2": {}, "most_limiting_step": "Ni(EtCp)2* → Ni(cyclo[C(CHCH3)CHCHCHCH])(EtCp)* + H*, in the dose and purge of Ni(EtCp)2. Its barrier on the bare face is 0.79 eV. Made ten times faster both ways, it raises the growth a few cycles later from 1.4e-07 to 1.5e-06, the most of 8 tried that pile up no residue. Over the last 20 of 200 more cycles the mean growth is 1.5e-06 with that haste, and 1.4e-07 without."}}, "rev-vdW-DF2, if every adsorbate crowds every other": {"50 to 100 °C": "self-limited growth, with solid C favoured", "125 to 400 °C": "no growth of Ni, with solid C favoured", "425 to 650 °C": "self-limited growth"}}, "one_simulated_cycle": {"about": "Cycle 3 of rev-vdW-DF2's simulation at 400 °C, on each nm². Only the largest amounts are given.", "doses": [{"dose": "Ni(EtCp)2", "gases_given_off_less_taken_up": {"H2(g)": 2.9, "Ni(EtCp)2(g)": -0.95}, "left_after_its_purge": {"CCHCHCHC*": 4.9, "CCHCCHC*": 0.082}}, {"dose": "H2", "gases_given_off_less_taken_up": {"H2(g)": -14, "CH4(g)": 6.0, "C2H4(g)": 3.6}, "left_after_its_purge": {"C2*": 2.0, "CCHCCHC*": 0.71, "CCHCHCHC*": 0.64, "C*": 0.12, "CCHC(CHC)CHC*": 0.072, "CCHC*": 0.065}}]}, "simulated_window_up_to_400_°C": {"rev-vdW-DF2": "none", "r²SCAN+rVV10": "none", "optB88-vdW": "none", "RPBE": "none", "agreement": "No functional has one.", "rev-vdW-DF2, if every adsorbate crowds every other": "none", "self-limited growth, without the window's other conditions": {"rev-vdW-DF2": "400 °C", "r²SCAN+rVV10": "400 °C", "optB88-vdW": "none", "RPBE": "none"}}}